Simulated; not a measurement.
{"series": "Fluorite oxides with 1 S on anion sites, in a cell of 32 formula units, stress-free", "what_changes": "the host", "about": "These values are gathered from the members' own records, and the series may have further members that aren't given here. A pair of members is compared in the methods that have both. The methods disagree on it if two put it in opposite orders, each by more than any stated margin, and it's otherwise too close to tell if one is within that margin. Signs are counted likewise. A percentage is null where the mean size is within the margin. Agreement between methods doesn't show that they're right.", "quantities": [{"quantity": "the monoclinic (P2₁/c) phase's energy over the polar phase's, in meV per formula unit", "methods_and_checks": ["DFT, from structures that the learned potential PET-MAD proposed. Each semilocal functional has its own relaxations, and any other method is a single point on those of r²SCAN+rVV10. The nearest checks against measurements follow, for r²SCAN+rVV10. The tetragonal phase's energy over the monoclinic's at 0 K, against the heats of that change in hot HfO2 and ZrO2: 28% too high on 2 values (mark 30%); the change is 98% off. This missed our marks. Whether the dopants with which one lab found a high remanent polarisation (Y, La, Sr, Ba, Nd, Sm and Er) favour polar over monoclinic HfO2, at 6.25%, more than those with a low one (Al, Ga, In, Mg, Co and Ni): 42 of 42 pairs go the right way. This met our marks. The order within either group wasn't tested. Which way HfO2's phases move with more Y, Sr, Ba, Mg or Ce, against experiment: 5 of 6 go the right way. This met our marks. The wrong one is Mg's."], "members": [{"member": "Hf0.5Zr0.5O2", "r²SCAN+rVV10": -42.3, "r²SCAN": -56.2, "PBEsol": -57.1, "LDA": -47.0, "HSE06": -64.5}, {"member": "HfO2", "r²SCAN+rVV10": -46.7, "r²SCAN": -61.4, "PBEsol": -60.8, "LDA": -51.5, "HSE06": -67.7}, {"member": "ZrO2", "r²SCAN+rVV10": -38.0, "r²SCAN": -51.2, "PBEsol": -53.6, "LDA": -42.8, "HSE06": -60.8}], "agreement": {"margin": 2.0, "all methods": {"on_each_member's_sign": {"agree": 3, "disagree": 0}, "on_each_pair's_order": {"agree": 3, "disagree": 0}}, "r²SCAN against r²SCAN+rVV10": {"on_each_member's_sign": {"agree": 3, "disagree": 0}, "on_each_pair's_order": {"agree": 3, "disagree": 0}, "mean_difference": -13.9, "mean_absolute_difference_as_percent_of_the_mean_size": 32.9, "mean_absolute_difference_in_changes_between_members_as_percent_of_their_mean_size": 17.2}, "PBEsol against r²SCAN+rVV10": {"on_each_member's_sign": {"agree": 3, "disagree": 0}, "on_each_pair's_order": {"agree": 3, "disagree": 0}, "mean_difference": -14.8, "mean_absolute_difference_as_percent_of_the_mean_size": 35.0, "mean_absolute_difference_in_changes_between_members_as_percent_of_their_mean_size": 17.2}, "LDA against r²SCAN+rVV10": {"on_each_member's_sign": {"agree": 3, "disagree": 0}, "on_each_pair's_order": {"agree": 3, "disagree": 0}, "mean_difference": -4.77, "mean_absolute_difference_as_percent_of_the_mean_size": 11.3, "mean_absolute_difference_in_changes_between_members_as_percent_of_their_mean_size": 1.1}, "HSE06 against r²SCAN+rVV10": {"on_each_member's_sign": {"agree": 3, "disagree": 0}, "on_each_pair's_order": {"agree": 3, "disagree": 0}, "mean_difference": -22.0, "mean_absolute_difference_as_percent_of_the_mean_size": 52.0, "mean_absolute_difference_in_changes_between_members_as_percent_of_their_mean_size": 20.7}}}, {"quantity": "the tetragonal (P4₂/nmc) phase's energy over the polar phase's, in meV per formula unit", "methods_and_checks": ["DFT, from structures that the learned potential PET-MAD proposed. Each semilocal functional has its own relaxations, and any other method is a single point on those of r²SCAN+rVV10. The nearest checks against measurements follow, for r²SCAN+rVV10. The tetragonal phase's energy over the monoclinic's at 0 K, against the heats of that change in hot HfO2 and ZrO2: 28% too high on 2 values (mark 30%); the change is 98% off. This missed our marks. Whether the dopants with which one lab found a high remanent polarisation (Y, La, Sr, Ba, Nd, Sm and Er) favour polar over monoclinic HfO2, at 6.25%, more than those with a low one (Al, Ga, In, Mg, Co and Ni): 42 of 42 pairs go the right way. This met our marks. The order within either group wasn't tested. Which way HfO2's phases move with more Y, Sr, Ba, Mg or Ce, against experiment: 5 of 6 go the right way. This met our marks. The wrong one is Mg's."], "members": [{"member": "Hf0.5Zr0.5O2", "note": "Its own record lists a doubt. Of the Hf and Zr that could have eight bonds in the tetragonal cell, fewer keep them in PBEsol (50%) than in r²SCAN+rVV10 (78%). So that cell has distorted there, and part of the difference between the functionals is one of structure. In r²SCAN, the tetragonal phase relaxed to a structure nearer to the polar phase.", "r²SCAN+rVV10": 59.1, "LDA": 54.5, "HSE06": 52.5}, {"member": "HfO2", "note": "Its own record lists a doubt. The cell that is listed as tetragonal is so only on average. It has distorted with the cell's own period, and only 50% of the Hf and Zr that could have eight bonds keep them. An undistorted tetragonal phase would lie higher.", "r²SCAN+rVV10": 80.0, "r²SCAN": 68.5, "PBEsol": 70.6, "LDA": 73.9, "HSE06": 66.1}, {"member": "ZrO2", "note": "Its own record lists a doubt. Of the Hf and Zr that could have eight bonds in the tetragonal cell, fewer keep them in r²SCAN (56%) than in r²SCAN+rVV10 (81%). So that cell has distorted there, and part of the difference between the functionals is one of structure.", "r²SCAN+rVV10": 41.5, "PBEsol": 39.1, "LDA": 33.0, "HSE06": 39.1}]}, {"quantity": "the polar phase's gap, in eV", "methods_and_checks": ["DFT, from structures that the learned potential PET-MAD proposed. Each semilocal functional has its own relaxations, and any other method is a single point on those of r²SCAN+rVV10. The gap counts a defect's level. The nearest checks against measurements follow. The HSE06 gap, against a film of Hf0.5Zr0.5O2: 6% too high on 1 value (mark 10%). This met our marks."], "members": [{"member": "Hf0.5Zr0.5O2", "r²SCAN+rVV10": 3.76, "r²SCAN": 3.76, "PBEsol": 3.27, "LDA": 3.23, "HSE06": 4.7}, {"member": "HfO2", "r²SCAN+rVV10": 4.06, "r²SCAN": 4.06, "PBEsol": 3.53, "LDA": 3.46, "HSE06": 5.02}, {"member": "ZrO2", "r²SCAN+rVV10": 3.57, "r²SCAN": 3.57, "PBEsol": 3.09, "LDA": 3.06, "HSE06": 4.49}], "agreement": {"margin": 0.03, "all methods": {"on_each_member's_sign": {"agree": 3, "disagree": 0}, "on_each_pair's_order": {"agree": 3, "disagree": 0}}, "r²SCAN against r²SCAN+rVV10": {"on_each_member's_sign": {"agree": 3, "disagree": 0}, "on_each_pair's_order": {"agree": 3, "disagree": 0}, "mean_difference": 0.0, "mean_absolute_difference_as_percent_of_the_mean_size": 0.0, "mean_absolute_difference_in_changes_between_members_as_percent_of_their_mean_size": 0.0}, "PBEsol against r²SCAN+rVV10": {"on_each_member's_sign": {"agree": 3, "disagree": 0}, "on_each_pair's_order": {"agree": 3, "disagree": 0}, "mean_difference": -0.5, "mean_absolute_difference_as_percent_of_the_mean_size": 13.2, "mean_absolute_difference_in_changes_between_members_as_percent_of_their_mean_size": 10.2}, "LDA against r²SCAN+rVV10": {"on_each_member's_sign": {"agree": 3, "disagree": 0}, "on_each_pair's_order": {"agree": 3, "disagree": 0}, "mean_difference": -0.547, "mean_absolute_difference_as_percent_of_the_mean_size": 14.4, "mean_absolute_difference_in_changes_between_members_as_percent_of_their_mean_size": 18.4}, "HSE06 against r²SCAN+rVV10": {"on_each_member's_sign": {"agree": 3, "disagree": 0}, "on_each_pair's_order": {"agree": 3, "disagree": 0}, "mean_difference": 0.94, "mean_absolute_difference_as_percent_of_the_mean_size": 24.8, "mean_absolute_difference_in_changes_between_members_as_percent_of_their_mean_size": 8.2}}}, {"quantity": "the barrier to uniform reversal by the tetragonal structure, in meV per formula unit", "methods_and_checks": ["DFT, from structures that the learned potential PET-MAD proposed. Each semilocal functional has its own relaxations, and any other method is a single point on those of r²SCAN+rVV10. A barrier is its top over the starting state, so it leaves out the larger climb from any lower structure on the way. Barriers have no measured values. The nearest checks against measurements follow, for r²SCAN+rVV10. The steepest slope of a uniform reversal's energy against its polarisation, on the route where it's least, against the coercive fields along c of (111) HfO2 films with Ce, Y or Zr: 7.7 times as large on 5 values (mark 50%). This missed our marks. Films switch by nuclei and moving walls."], "members": [{"member": "Hf0.5Zr0.5O2", "r²SCAN+rVV10": 73.1, "r²SCAN": 68.4, "PBEsol": 68.4, "LDA": 69.6, "HSE06": 66.9}, {"member": "HfO2", "r²SCAN+rVV10": 100.8, "r²SCAN": 97.6, "PBEsol": 94.2, "LDA": 93.3, "HSE06": 92.9}, {"member": "ZrO2", "note": "Its own record lists a doubt. The free path reaches the same state as the route by the tetragonal structure over a lower top whose rows are also in step, so that band's barrier may be only an upper bound. The rest of the free path needn't be uniform, though.", "r²SCAN": 50.0, "PBEsol": 49.3, "LDA": 46.9, "HSE06": 50.7}]}, {"quantity": "the barrier to uniform reversal across the cation planes, in meV per formula unit", "methods_and_checks": ["DFT, from structures that the learned potential PET-MAD proposed. Each semilocal functional has its own relaxations, and any other method is a single point on those of r²SCAN+rVV10. A barrier is its top over the starting state, so it leaves out the larger climb from any lower structure on the way. Barriers have no measured values. The nearest checks against measurements follow, for r²SCAN+rVV10. The steepest slope of a uniform reversal's energy against its polarisation, on the route where it's least, against the coercive fields along c of (111) HfO2 films with Ce, Y or Zr: 7.7 times as large on 5 values (mark 50%). This missed our marks. Films switch by nuclei and moving walls."], "members": [{"member": "Hf0.5Zr0.5O2", "r²SCAN+rVV10": 131.6, "r²SCAN": 143.5, "PBEsol": 135.3, "LDA": 132.6, "HSE06": 160.7}, {"member": "HfO2", "r²SCAN+rVV10": 147.7, "r²SCAN": 160.0, "PBEsol": 150.2, "LDA": 147.3, "HSE06": 176.2}, {"member": "ZrO2", "r²SCAN+rVV10": 112.7, "r²SCAN": 124.1, "PBEsol": 117.9, "LDA": 115.2, "HSE06": 143.1}], "agreement": {"margin": 2.0, "all methods": {"on_each_member's_sign": {"agree": 3, "disagree": 0}, "on_each_pair's_order": {"agree": 3, "disagree": 0}}, "r²SCAN against r²SCAN+rVV10": {"on_each_member's_sign": {"agree": 3, "disagree": 0}, "on_each_pair's_order": {"agree": 3, "disagree": 0}, "mean_difference": 11.9, "mean_absolute_difference_as_percent_of_the_mean_size": 9.1, "mean_absolute_difference_in_changes_between_members_as_percent_of_their_mean_size": 2.6}, "PBEsol against r²SCAN+rVV10": {"on_each_member's_sign": {"agree": 3, "disagree": 0}, "on_each_pair's_order": {"agree": 3, "disagree": 0}, "mean_difference": 3.8, "mean_absolute_difference_as_percent_of_the_mean_size": 2.9, "mean_absolute_difference_in_changes_between_members_as_percent_of_their_mean_size": 7.7}, "LDA against r²SCAN+rVV10": {"on_each_member's_sign": {"agree": 3, "disagree": 0}, "on_each_pair's_order": {"agree": 3, "disagree": 0}, "mean_difference": 1.03, "mean_absolute_difference_as_percent_of_the_mean_size": 1.0, "mean_absolute_difference_in_changes_between_members_as_percent_of_their_mean_size": 8.3}, "HSE06 against r²SCAN+rVV10": {"on_each_member's_sign": {"agree": 3, "disagree": 0}, "on_each_pair's_order": {"agree": 3, "disagree": 0}, "mean_difference": 29.3, "mean_absolute_difference_as_percent_of_the_mean_size": 22.4, "mean_absolute_difference_in_changes_between_members_as_percent_of_their_mean_size": 5.4}}}, {"quantity": "the barrier on the lowest free path found, in meV per formula unit", "methods_and_checks": ["DFT, from structures that the learned potential PET-MAD proposed. Each semilocal functional has its own relaxations, and any other method is a single point on those of r²SCAN+rVV10. A barrier is its top over the starting state, so it leaves out the larger climb from any lower structure on the way. On a free path the rows of atoms needn't reverse in step, so its barrier depends on the cell's size. The main method is r²SCAN+rVV10. The other methods have only the saddle that is highest in the main one. Barriers have no measured values. The nearest checks against measurements follow, for r²SCAN+rVV10. The steepest slope of a uniform reversal's energy against its polarisation, on the route where it's least, against the coercive fields along c of (111) HfO2 films with Ce, Y or Zr: 7.7 times as large on 5 values (mark 50%). This missed our marks. Films switch by nuclei and moving walls."], "members": [{"member": "Hf0.5Zr0.5O2", "r²SCAN+rVV10": 44.9, "r²SCAN": 46.0, "PBEsol": 41.8, "LDA": 44.5, "HSE06": 49.4}, {"member": "HfO2", "r²SCAN+rVV10": 47.9, "r²SCAN": 48.4, "PBEsol": 44.5, "LDA": 46.8}, {"member": "ZrO2", "note": "Its rows are in step at its top.", "r²SCAN+rVV10": 43.6, "r²SCAN": 41.1, "PBEsol": 41.8, "LDA": 34.8, "HSE06": 42.1}]}, {"quantity": "the polarisation that reverses by the tetragonal structure, in μC/cm²", "methods_and_checks": ["DFT, from structures that the learned potential PET-MAD proposed. Each semilocal functional has its own relaxations, and any other method is a single point on those of r²SCAN+rVV10. The nearest checks against measurements follow, for r²SCAN+rVV10. The polarisation by the tetragonal route, against spontaneous ones inferred from Y-doped HfO2 films: 12% off on 3 values (mark 20%). This met our marks. That polarisation, against √3 times the remanent one of (111) HfO2 films with Ce, Y or Zr: 2.1 times as large on 5 values (mark 20%); the changes are 46% off; 2 of 2 go the right way. This missed our marks. A remanent value counts only the part of a film that is polar and switches."], "members": [{"member": "Hf0.5Zr0.5O2", "r²SCAN+rVV10": 55.9, "r²SCAN": 53.9, "PBEsol": 56.5, "LDA": 58.8}, {"member": "HfO2", "r²SCAN+rVV10": 55.9, "r²SCAN": 53.8, "PBEsol": 56.3, "LDA": 58.8}, {"member": "ZrO2", "r²SCAN+rVV10": 56.1, "r²SCAN": 54.0, "PBEsol": 56.9, "LDA": 58.9}], "agreement": {"margin": 0.3, "all methods": {"on_each_member's_sign": {"agree": 3, "disagree": 0}, "on_each_pair's_order": {"agree": 0, "disagree": 0, "too_close_to_tell": 3}}, "r²SCAN against r²SCAN+rVV10": {"on_each_member's_sign": {"agree": 3, "disagree": 0}, "on_each_pair's_order": {"agree": 0, "disagree": 0, "too_close_to_tell": 3}, "mean_difference": -2.07, "mean_absolute_difference_as_percent_of_the_mean_size": 3.7, "mean_absolute_difference_in_changes_between_members_as_percent_of_their_mean_size": null}, "PBEsol against r²SCAN+rVV10": {"on_each_member's_sign": {"agree": 3, "disagree": 0}, "on_each_pair's_order": {"agree": 0, "disagree": 0, "too_close_to_tell": 3}, "mean_difference": 0.6, "mean_absolute_difference_as_percent_of_the_mean_size": 1.1, "mean_absolute_difference_in_changes_between_members_as_percent_of_their_mean_size": null}, "LDA against r²SCAN+rVV10": {"on_each_member's_sign": {"agree": 3, "disagree": 0}, "on_each_pair's_order": {"agree": 0, "disagree": 0, "too_close_to_tell": 3}, "mean_difference": 2.87, "mean_absolute_difference_as_percent_of_the_mean_size": 5.1, "mean_absolute_difference_in_changes_between_members_as_percent_of_their_mean_size": null}}}, {"quantity": "the polarisation that reverses across the cation planes, in μC/cm²", "methods_and_checks": ["DFT, from structures that the learned potential PET-MAD proposed. Each semilocal functional has its own relaxations, and any other method is a single point on those of r²SCAN+rVV10. The nearest checks against measurements follow, for r²SCAN+rVV10. The polarisation by the tetragonal route, against spontaneous ones inferred from Y-doped HfO2 films: 12% off on 3 values (mark 20%). This met our marks. That polarisation, against √3 times the remanent one of (111) HfO2 films with Ce, Y or Zr: 2.1 times as large on 5 values (mark 20%); the changes are 46% off; 2 of 2 go the right way. This missed our marks. A remanent value counts only the part of a film that is polar and switches."], "members": [{"member": "Hf0.5Zr0.5O2", "r²SCAN+rVV10": 64.2, "r²SCAN": 65.7, "PBEsol": 64.0, "LDA": 63.7}, {"member": "HfO2", "r²SCAN+rVV10": 65.3, "r²SCAN": 66.7, "PBEsol": 65.0, "LDA": 64.6}, {"member": "ZrO2", "r²SCAN+rVV10": 63.2, "r²SCAN": 64.7, "PBEsol": 63.0, "LDA": 62.8}], "agreement": {"margin": 0.3, "all methods": {"on_each_member's_sign": {"agree": 3, "disagree": 0}, "on_each_pair's_order": {"agree": 3, "disagree": 0}}, "r²SCAN against r²SCAN+rVV10": {"on_each_member's_sign": {"agree": 3, "disagree": 0}, "on_each_pair's_order": {"agree": 3, "disagree": 0}, "mean_difference": 1.47, "mean_absolute_difference_as_percent_of_the_mean_size": 2.3, "mean_absolute_difference_in_changes_between_members_as_percent_of_their_mean_size": 4.8}, "PBEsol against r²SCAN+rVV10": {"on_each_member's_sign": {"agree": 3, "disagree": 0}, "on_each_pair's_order": {"agree": 3, "disagree": 0}, "mean_difference": -0.233, "mean_absolute_difference_as_percent_of_the_mean_size": 0.4, "mean_absolute_difference_in_changes_between_members_as_percent_of_their_mean_size": 4.8}, "LDA against r²SCAN+rVV10": {"on_each_member's_sign": {"agree": 3, "disagree": 0}, "on_each_pair's_order": {"agree": 3, "disagree": 0}, "mean_difference": -0.533, "mean_absolute_difference_as_percent_of_the_mean_size": 0.8, "mean_absolute_difference_in_changes_between_members_as_percent_of_their_mean_size": 14.3}}}]}